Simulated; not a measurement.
{"material": "amorphous Hf₀.₇Ga₀.₃O₁.₈₅ on SiGe₃", "family": "amorphous insulators on silicon, germanium and other cubic channels", "design": {"channel": "SiGe3", "host": "Hf", "guest": "Ga", "share": 0.3, "nitrogen": 0}, "what": "one periodic stack of amorphous Hf₀.₇Ga₀.₃O₁.₈₅ and SiGe₃(001), with two interfaces", "formula": "Ga14Hf32Ge64O101Si24", "method": "A stack is periodic, with two abrupt interfaces on SiGe₃(001), and has no native oxide, interlayer, hydrogen or fixed charge. The insulator has just enough extra anions to take the electrons of the faces' cut bonds. The channel is an unstrained, ordered cell of eight atoms, and not a random alloy. The insulator was melted and quenched between the faces by the learned potential PET-MAD, with every mass set to 25 u, under restraints that keep the channel whole, its back bonds free of anions, the anions apart and the film unpolarised. Then r²SCAN relaxed it for up to about eight steps at one k-point, with the channel's inner planes held, and lined up the two sides by the potentials at their atoms. The insulator's edges are medians over 6 cells of the glass alone, which PET-MAD quenched and r²SCAN relaxed. They are from PBE0 with 1/ε∞ of exact exchange, in one snapshot of PET-MAD's zero-point and 300 K vibrations. The channel's edges are HSE06's at r²SCAN's lattice, with the valence edge raised as spin–orbit coupling raises r²SCAN's. The code is our DFT code, but for the channel's lattice and spin–orbit shift and the glass's ε∞, which are VASP's.", "check_against_measurements": {"summary": "This method failed its check, against internal photoemission from one group on 12 channels and photoemission from seven groups on silicon. Between channels, a change in the insulator's conduction edge over the channel's valence edge was 0.68 eV off (root mean square), where 0.5 was allowed and predicting no change gives 0.70. A change of insulator was 0.69 eV off for electrons, against 0.64, and 0.87 for holes, against 0.92. Without silica, both were about twice as far off as predicting no change. Against internal photoemission, the conduction edges of insulators other than silica lay 0.5 eV too low on silicon, on average, and 0.5 eV too high on germanium. Barriers for holes were 0.7 eV too high on average, and Al₂O₃'s and HfO₂'s on silicon 0.9 to 2.3 eV too high. Nine of the alloy channels weren't compared, SiGe among them. The channel's gap, which the barrier for electrons subtracts, is unchecked, as are the density, the permittivity and the bonds.", "properties": {}}, "caveats": ["The potential feels no long-range field, and it sets where the ions near the interface end up, and so the interface's dipole. Melting eight pairs again in r²SCAN moved their mean barriers by up to 0.7 eV, and the standard errors leave that out.", "A stack has a gap if r²SCAN gives it over 0.3 eV at its one k-point. The others are averaged in, and the mean is unsound if they are the majority.", "By our own rule, a cell is partly crystallised if its cations' strongest Bragg peak is over half a perfect crystal's. Glassy ones have 0.15 to 0.4 of it, and some lie between.", "The hybrid's gaps of these glasses can miss those of real films by about 2 eV either way. Silica's is 9.9 eV against a measured 8.9 (Afanas'ev and Stesmans, 2000)."], "this_stack": {"electron_barrier_ev": 1.663, "hole_barrier_ev": 3.488, "r2scan_gap_at_one_k_point_ev": 1.155}, "mean_of_all_stacks": {"electron_barrier_ev": 1.971, "hole_barrier_ev": 3.18, "percent_with_a_gap": 90.0}, "partly_crystallised": false, "strongest_bragg_peak_of_the_cations": 0.266, "mean_atom_of_the_channel_faces": {"bonds_to_insulator_anions": 2.062, "bonds_to_insulator_cations": 0.0, "bonds_along_the_face": 0.0, "share_with_under_four_bonds": 0.0}, "largest_force_left_ev_angstrom": 0.072, "quench_ps": 13.8, "structure_from_learned_potential": {"lattice_angstrom": [[11.229, 0.0, 0.0], [0.0, 11.229, 0.0], [0.0, 0.0, 32.174]], "sites_fractional": [["Ge", 0.0485, 0.003, 0.4509], ["Ge", 0.2351, 0.2367, 0.4294], ["Ge", 0.0271, 0.5151, 0.4369], ["Ge", 0.2403, 0.7297, 0.4355], ["Ge", 0.5008, 0.0272, 0.4411], ["Ge", 0.7388, 0.2171, 0.4338], ["Ge", 0.525, 0.5103, 0.4275], ["Ge", 0.7162, 0.7307, 0.4337], ["Ge", 0.3725, 0.1206, 0.3887], ["Ge", 0.3764, 0.6219, 0.3897], ["Ge", 0.8906, 0.101, 0.3953], ["Ge", 0.8713, 0.6205, 0.3953], ["Si", 0.1274, 0.3824, 0.3897], ["Si", 0.1308, 0.8771, 0.3949], ["Si", 0.6408, 0.3697, 0.3902], ["Si", 0.616, 0.8836, 0.3942], ["Si", 0.2467, 0.9951, 0.3488], ["Si", 0.2514, 0.5, 0.3479], ["Si", 0.7486, 0.9995, 0.3508], ["Si", 0.7543, 0.4987, 0.3488], ["Ge", 0.996, 0.2488, 0.3509], ["Ge", 0.9994, 0.7529, 0.3523], ["Ge", 0.5034, 0.2529, 0.3491], ["Ge", 0.4993, 0.7564, 0.3495], ["Ge", 0.1264, 0.1236, 0.3054], ["Ge", 0.3736, 0.3764, 0.3054], ["Ge", 0.1264, 0.6236, 0.3054], ["Ge", 0.3736, 0.8764, 0.3054], ["Ge", 0.6264, 0.1236, 0.3054], ["Ge", 0.8736, 0.3764, 0.3054], ["Ge", 0.6264, 0.6236, 0.3054], ["Ge", 0.8736, 0.8764, 0.3054], ["Ge", 0.0014, 0.9986, 0.2608], ["Ge", 0.2486, 0.2514, 0.2608], ["Ge", 0.0014, 0.4986, 0.2608], ["Ge", 0.2486, 0.7514, 0.2608], ["Ge", 0.5014, 0.9986, 0.2608], ["Ge", 0.7486, 0.2514, 0.2608], ["Ge", 0.5014, 0.4986, 0.2608], ["Ge", 0.7486, 0.7514, 0.2608], ["Ge", 0.3736, 0.1236, 0.2172], ["Ge", 0.3736, 0.6236, 0.2172], ["Ge", 0.8736, 0.1236, 0.2172], ["Ge", 0.8736, 0.6236, 0.2172], ["Si", 0.1264, 0.3764, 0.2172], ["Si", 0.1264, 0.8764, 0.2172], ["Si", 0.6264, 0.3764, 0.2172], ["Si", 0.6264, 0.8764, 0.2172], ["Si", 0.2486, 0.9986, 0.1745], ["Si", 0.2486, 0.4986, 0.1745], ["Si", 0.7486, 0.9986, 0.1745], ["Si", 0.7486, 0.4986, 0.1745], ["Ge", 0.0014, 0.2514, 0.1745], ["Ge", 0.0014, 0.7514, 0.1745], ["Ge", 0.5014, 0.2514, 0.1745], ["Ge", 0.5014, 0.7514, 0.1745], ["Ge", 0.1264, 0.1236, 0.1309], ["Ge", 0.3736, 0.3764, 0.1309], ["Ge", 0.1264, 0.6236, 0.1309], ["Ge", 0.3736, 0.8764, 0.1309], ["Ge", 0.6264, 0.1236, 0.1309], ["Ge", 0.8736, 0.3764, 0.1309], ["Ge", 0.6264, 0.6236, 0.1309], ["Ge", 0.8736, 0.8764, 0.1309], ["Ge", 0.0045, 0.0022, 0.0852], ["Ge", 0.2487, 0.2516, 0.0837], ["Ge", 0.0036, 0.5032, 0.0844], ["Ge", 0.2488, 0.7498, 0.0843], ["Ge", 0.5001, 0.002, 0.0856], ["Ge", 0.748, 0.2528, 0.0855], ["Ge", 0.5031, 0.5008, 0.084], ["Ge", 0.7487, 0.7474, 0.0858], ["Ge", 0.3741, 0.122, 0.0395], ["Ge", 0.3744, 0.6241, 0.039], ["Ge", 0.8782, 0.1318, 0.0422], ["Ge", 0.8715, 0.6229, 0.04], ["Si", 0.1368, 0.3903, 0.0396], ["Si", 0.1342, 0.8845, 0.041], ["Si", 0.6346, 0.3813, 0.0403], ["Si", 0.6286, 0.8783, 0.0444], ["Si", 0.2748, 0.9798, 0.9945], ["Si", 0.287, 0.4797, 0.9923], ["Si", 0.7707, 0.984, 0.005], ["Si", 0.7719, 0.482, 0.9942], ["Ge", 0.9866, 0.2847, 0.0004], ["Ge", 0.9824, 0.7788, 0.0021], ["Ge", 0.4954, 0.2641, 0.9986], ["Ge", 0.4847, 0.7749, 0.9988], ["O", 0.2639, 0.5237, 0.9448], ["O", 0.559, 0.7644, 0.6713], ["Ga", 0.0161, 0.3421, 0.7875], ["Hf", 0.9873, 0.6152, 0.7417], ["Hf", 0.6759, 0.1542, 0.6793], ["O", 0.0952, 0.2958, 0.6718], ["O", 0.8145, 0.6224, 0.622], ["Ga", 0.4185, 0.2821, 0.6508], ["O", 0.5051, 0.2534, 0.8609], ["Ga", 0.9637, 0.0688, 0.748], ["O", 0.5164, 0.491, 0.8936], ["O", 0.7564, 0.8774, 0.722], ["O", 0.4567, 0.0367, 0.5968], ["Hf", 0.9462, 0.7322, 0.5926], ["O", 0.5994, 0.0035, 0.8877], ["O", 0.0413, 0.1455, 0.8712], ["O", 0.7821, 0.7754, 0.5654], ["O", 0.4916, 0.977, 0.7885], ["Hf", 0.7065, 0.1794, 0.5316], ["O", 0.6496, 0.0003, 0.5276], ["Ga", 0.7413, 0.197, 0.7785], ["O", 0.375, 0.8823, 0.9823], ["Hf", 0.8698, 0.1286, 0.8539], ["O", 0.1864, 0.4319, 0.6014], ["Ga", 0.2583, 0.7433, 0.7698], ["Hf", 0.1639, 0.1678, 0.9154], ["O", 0.0428, 0.2163, 0.7434], ["O", 0.9646, 0.6817, 0.8631], ["O", 0.8476, 0.1847, 0.6528], ["O", 0.5574, 0.742, 0.8555], ["O", 0.5472, 0.8146, 0.5856], ["O", 0.2745, 0.1125, 0.7326], ["O", 0.1953, 0.3547, 0.7806], ["O", 0.2217, 0.0403, 0.9529], ["O", 0.1445, 0.6171, 0.7701], ["O", 0.4161, 0.3834, 0.6065], ["O", 0.6114, 0.1356, 0.4562], ["Ga", 0.4092, 0.3385, 0.506], ["O", 0.842, 0.0624, 0.5617], ["Ga", 0.7235, 0.9334, 0.9195], ["Hf", 0.1118, 0.4668, 0.5388], ["O", 0.9729, 0.4323, 0.7376], ["O", 0.2876, 0.7708, 0.4851], ["Hf", 0.4875, 0.9417, 0.547], ["O", 0.423, 0.2577, 0.7804], ["O", 0.7615, 0.7766, 0.9118], ["Hf", 0.6347, 0.6432, 0.9097], ["O", 0.2883, 0.1845, 0.6399], ["O", 0.8234, 0.6508, 0.7069], ["Hf", 0.4464, 0.096, 0.7475], ["O", 0.1229, 0.147, 0.4552], ["O", 0.8232, 0.1539, 0.7304], ["O", 0.2876, 0.4178, 0.5314], ["O", 0.6152, 0.62, 0.452], ["Hf", 0.8648, 0.4419, 0.5893], ["O", 0.0331, 0.465, 0.8264], ["O", 0.0767, 0.0787, 0.615], ["O", 0.9761, 0.0289, 0.8023], ["O", 0.3254, 0.9023, 0.649], ["O", 0.721, 0.0744, 0.8158], ["Hf", 0.6559, 0.6574, 0.5876], ["O", 0.3879, 0.3774, 0.9835], ["O", 0.8889, 0.2554, 0.808], ["O", 0.2104, 0.8866, 0.7867], ["O", 0.7859, 0.2549, 0.4853], ["O", 0.7339, 0.2422, 0.8796], ["Ga", 0.5957, 0.1669, 0.9015], ["O", 0.5993, 0.1972, 0.7378], ["O", 0.5259, 0.4838, 0.8052], ["Ga", 0.4941, 0.6454, 0.8146], ["O", 0.3003, 0.9114, 0.5584], ["O", 0.0245, 0.7453, 0.9512], ["Hf", 0.8254, 0.9033, 0.5214], ["Hf", 0.9571, 0.812, 0.8999], ["O", 0.5117, 0.0468, 0.6901], ["Hf", 0.6082, 0.924, 0.8305], ["Ga", 0.2003, 0.5149, 0.8119], ["Hf", 0.5327, 0.9198, 0.6451], ["O", 0.1265, 0.7877, 0.6054], ["O", 0.991, 0.9924, 0.6997], ["O", 0.3324, 0.6463, 0.8082], ["Ga", 0.8943, 0.5592, 0.8387], ["O", 0.0262, 0.4439, 0.4856], ["O", 0.4191, 0.0065, 0.4902], ["Hf", 0.1355, 0.9886, 0.8282], ["O", 0.915, 0.9937, 0.4785], ["Ga", 0.3564, 0.4432, 0.9072], ["Hf", 0.3405, 0.2679, 0.8367], ["Hf", 0.918, 0.301, 0.6977], ["Hf", 0.5875, 0.3933, 0.5854], ["O", 0.5049, 0.5593, 0.5641], ["Hf", 0.2237, 0.7533, 0.6591], ["O", 0.2943, 0.2827, 0.9033], ["O", 0.8808, 0.4245, 0.6514], ["O", 0.8721, 0.8918, 0.9872], ["O", 0.6765, 0.3399, 0.7936], ["O", 0.6196, 0.5195, 0.6315], ["Hf", 0.9101, 0.8385, 0.6962], ["O", 0.5807, 0.2601, 0.6417], ["O", 0.5373, 0.2225, 0.9486], ["O", 0.116, 0.6401, 0.4515], ["O", 0.3327, 0.7259, 0.7177], ["O", 0.8604, 0.9801, 0.891], ["O", 0.2954, 0.4418, 0.8506], ["Hf", 0.758, 0.751, 0.7661], ["O", 0.2582, 0.1146, 0.8435], ["O", 0.2047, 0.6259, 0.5477], ["Ga", 0.2478, 0.0914, 0.5063], ["O", 0.6943, 0.0095, 0.6414], ["O", 0.7575, 0.7969, 0.4802], ["Hf", 0.7345, 0.5213, 0.6782], ["O", 0.4413, 0.433, 0.4631], ["O", 0.5357, 0.7269, 0.9499], ["O", 0.7457, 0.2941, 0.5781], ["O", 0.9915, 0.8194, 0.5383], ["O", 0.7331, 0.3594, 0.7069], ["O", 0.7017, 0.0303, 0.9636], ["O", 0.8467, 0.5958, 0.7851], ["O", 0.0979, 0.8958, 0.876], ["O", 0.2346, 0.1516, 0.5597], ["Hf", 0.8979, 0.0442, 0.6194], ["O", 0.3191, 0.6326, 0.6344], ["O", 0.7126, 0.5434, 0.9545], ["Hf", 0.1355, 0.2669, 0.6106], ["O", 0.0628, 0.7098, 0.6888], ["O", 0.9796, 0.5668, 0.567], ["Hf", 0.1771, 0.8025, 0.5338], ["O", 0.5436, 0.2801, 0.5349], ["O", 0.3871, 0.3319, 0.7046], ["O", 0.8728, 0.3843, 0.9816], ["O", 0.1488, 0.9624, 0.4962], ["O", 0.9031, 0.8686, 0.6327], ["Hf", 0.216, 0.2697, 0.7229], ["Ga", 0.4962, 0.686, 0.7158], ["O", 0.7217, 0.5095, 0.5579], ["O", 0.9457, 0.786, 0.7561], ["O", 0.7465, 0.5257, 0.8645], ["O", 0.0552, 0.2421, 0.9535], ["Hf", 0.3352, 0.5342, 0.5839], ["O", 0.5688, 0.7212, 0.7675], ["O", 0.0044, 0.3319, 0.5705], ["Hf", 0.2628, 0.0264, 0.6078], ["Hf", 0.6312, 0.3932, 0.8523], ["Hf", 0.5478, 0.3803, 0.7509], ["O", 0.5698, 0.532, 0.7157], ["O", 0.3173, 0.2246, 0.4788], ["O", 0.752, 0.8389, 0.817]]}, "structure_after_r2scan": {"lattice_angstrom": [[11.229, 0.0, 0.0], [0.0, 11.229, 0.0], [0.0, 0.0, 32.174]], "sites_fractional": [["Ge", 0.0365, 0.9956, 0.4464], ["Ge", 0.2272, 0.2328, 0.4312], ["Ge", 0.028, 0.5291, 0.4395], ["Ge", 0.247, 0.7274, 0.4319], ["Ge", 0.4949, 0.0246, 0.4423], ["Ge", 0.7343, 0.2139, 0.4355], ["Ge", 0.5191, 0.5035, 0.4285], ["Ge", 0.7076, 0.7236, 0.4342], ["Ge", 0.3692, 0.1222, 0.3899], ["Ge", 0.377, 0.6132, 0.3879], ["Ge", 0.8851, 0.1023, 0.3957], ["Ge", 0.8684, 0.6217, 0.3963], ["Si", 0.125, 0.3871, 0.3931], ["Si", 0.1333, 0.8737, 0.3935], ["Si", 0.6392, 0.3673, 0.3918], ["Si", 0.6131, 0.8803, 0.3957], ["Si", 0.2473, 0.9954, 0.3481], ["Si", 0.2481, 0.4957, 0.3472], ["Si", 0.7467, 0.9974, 0.3509], ["Si", 0.7535, 0.4964, 0.3493], ["Ge", 0.9953, 0.2503, 0.3518], ["Ge", 0.9991, 0.7508, 0.3516], ["Ge", 0.5029, 0.2521, 0.3493], ["Ge", 0.4982, 0.7551, 0.3492], ["Ge", 0.1264, 0.1236, 0.3054], ["Ge", 0.3736, 0.3764, 0.3054], ["Ge", 0.1264, 0.6236, 0.3054], ["Ge", 0.3736, 0.8764, 0.3054], ["Ge", 0.6264, 0.1236, 0.3054], ["Ge", 0.8736, 0.3764, 0.3054], ["Ge", 0.6264, 0.6236, 0.3054], ["Ge", 0.8736, 0.8764, 0.3054], ["Ge", 0.0014, 0.9986, 0.2608], ["Ge", 0.2486, 0.2514, 0.2608], ["Ge", 0.0014, 0.4986, 0.2608], ["Ge", 0.2486, 0.7514, 0.2608], ["Ge", 0.5014, 0.9986, 0.2608], ["Ge", 0.7486, 0.2514, 0.2608], ["Ge", 0.5014, 0.4986, 0.2608], ["Ge", 0.7486, 0.7514, 0.2608], ["Ge", 0.3736, 0.1236, 0.2172], ["Ge", 0.3736, 0.6236, 0.2172], ["Ge", 0.8736, 0.1236, 0.2172], ["Ge", 0.8736, 0.6236, 0.2172], ["Si", 0.1264, 0.3764, 0.2172], ["Si", 0.1264, 0.8764, 0.2172], ["Si", 0.6264, 0.3764, 0.2172], ["Si", 0.6264, 0.8764, 0.2172], ["Si", 0.2486, 0.9986, 0.1745], ["Si", 0.2486, 0.4986, 0.1745], ["Si", 0.7486, 0.9986, 0.1745], ["Si", 0.7486, 0.4986, 0.1745], ["Ge", 0.0014, 0.2514, 0.1745], ["Ge", 0.0014, 0.7514, 0.1745], ["Ge", 0.5014, 0.2514, 0.1745], ["Ge", 0.5014, 0.7514, 0.1745], ["Ge", 0.1264, 0.1236, 0.1309], ["Ge", 0.3736, 0.3764, 0.1309], ["Ge", 0.1264, 0.6236, 0.1309], ["Ge", 0.3736, 0.8764, 0.1309], ["Ge", 0.6264, 0.1236, 0.1309], ["Ge", 0.8736, 0.3764, 0.1309], ["Ge", 0.6264, 0.6236, 0.1309], ["Ge", 0.8736, 0.8764, 0.1309], ["Ge", 0.0032, 0.0021, 0.0857], ["Ge", 0.2482, 0.2513, 0.0845], ["Ge", 0.0026, 0.5029, 0.0852], ["Ge", 0.2484, 0.7493, 0.0852], ["Ge", 0.4995, 0.0008, 0.0865], ["Ge", 0.749, 0.2513, 0.0865], ["Ge", 0.5026, 0.5, 0.085], ["Ge", 0.7483, 0.747, 0.0866], ["Ge", 0.3716, 0.1191, 0.0406], ["Ge", 0.3729, 0.6223, 0.0399], ["Ge", 0.8758, 0.1297, 0.042], ["Ge", 0.8685, 0.6204, 0.0407], ["Si", 0.1342, 0.3881, 0.0405], ["Si", 0.1309, 0.8811, 0.042], ["Si", 0.6331, 0.3781, 0.0421], ["Si", 0.6265, 0.876, 0.0453], ["Si", 0.2724, 0.9753, 0.997], ["Si", 0.2858, 0.4746, 0.9947], ["Si", 0.7678, 0.9803, 0.0059], ["Si", 0.7685, 0.4769, 0.9965], ["Ge", 0.9854, 0.2826, 0.0019], ["Ge", 0.9801, 0.7746, 0.0039], ["Ge", 0.4958, 0.2596, 0.0014], ["Ge", 0.4838, 0.7717, 0.0004], ["O", 0.2633, 0.5166, 0.9469], ["O", 0.5472, 0.7484, 0.6711], ["Ga", 0.0073, 0.3281, 0.7875], ["Hf", 0.9772, 0.5996, 0.7436], ["Hf", 0.6625, 0.1375, 0.6803], ["O", 0.0824, 0.2713, 0.6716], ["O", 0.803, 0.6136, 0.6255], ["Ga", 0.4026, 0.2487, 0.6491], ["O", 0.5007, 0.2397, 0.8637], ["Ga", 0.9556, 0.0528, 0.7506], ["O", 0.5085, 0.4809, 0.8946], ["O", 0.7518, 0.8654, 0.7234], ["O", 0.4395, 0.0108, 0.5947], ["Hf", 0.9385, 0.7221, 0.5938], ["O", 0.5916, 0.9917, 0.8898], ["O", 0.0335, 0.1348, 0.8741], ["O", 0.779, 0.7592, 0.5666], ["O", 0.4827, 0.9676, 0.7905], ["Hf", 0.6898, 0.1637, 0.53], ["O", 0.6359, 0.9825, 0.5273], ["Ga", 0.7343, 0.1814, 0.7801], ["O", 0.3741, 0.8795, 0.9848], ["Hf", 0.8633, 0.1174, 0.8562], ["O", 0.1776, 0.4053, 0.6019], ["Ga", 0.2503, 0.7297, 0.7732], ["Hf", 0.16, 0.1595, 0.9171], ["O", 0.0328, 0.2011, 0.745], ["O", 0.9585, 0.6663, 0.8656], ["O", 0.8326, 0.1692, 0.6542], ["O", 0.5501, 0.7285, 0.8569], ["O", 0.5405, 0.7969, 0.586], ["O", 0.2614, 0.0955, 0.7377], ["O", 0.1859, 0.3435, 0.7788], ["O", 0.2175, 0.0339, 0.9552], ["O", 0.1366, 0.6048, 0.7713], ["O", 0.4046, 0.3656, 0.609], ["O", 0.6062, 0.1319, 0.4596], ["Ga", 0.3991, 0.333, 0.5062], ["O", 0.8264, 0.0481, 0.5601], ["Ga", 0.7168, 0.9213, 0.921], ["Hf", 0.1001, 0.4538, 0.5422], ["O", 0.9597, 0.4169, 0.738], ["O", 0.3084, 0.7582, 0.4811], ["Hf", 0.4742, 0.9189, 0.5456], ["O", 0.4177, 0.245, 0.7824], ["O", 0.7551, 0.7645, 0.9138], ["Hf", 0.627, 0.6326, 0.9115], ["O", 0.2712, 0.1529, 0.6387], ["O", 0.8136, 0.6354, 0.7097], ["Hf", 0.436, 0.0826, 0.7482], ["O", 0.1169, 0.1369, 0.4561], ["O", 0.8159, 0.1378, 0.7321], ["O", 0.2783, 0.4134, 0.5322], ["O", 0.6042, 0.6161, 0.4534], ["Hf", 0.8538, 0.4222, 0.5909], ["O", 0.0255, 0.4516, 0.8263], ["O", 0.0501, 0.0627, 0.6152], ["O", 0.9686, 0.0161, 0.8053], ["O", 0.3238, 0.886, 0.6512], ["O", 0.7131, 0.0612, 0.8181], ["Hf", 0.6491, 0.6418, 0.5897], ["O", 0.3859, 0.3718, 0.9886], ["O", 0.8815, 0.2425, 0.8097], ["O", 0.2033, 0.8718, 0.7913], ["O", 0.7814, 0.2452, 0.4875], ["O", 0.7292, 0.2291, 0.8821], ["Ga", 0.5925, 0.1551, 0.9049], ["O", 0.5918, 0.1788, 0.7397], ["O", 0.522, 0.4701, 0.8067], ["Ga", 0.4888, 0.6314, 0.8157], ["O", 0.286, 0.8765, 0.5559], ["O", 0.0176, 0.7373, 0.9528], ["Hf", 0.8209, 0.8883, 0.5213], ["Hf", 0.9495, 0.7994, 0.9012], ["O", 0.502, 0.0295, 0.6913], ["Hf", 0.5997, 0.914, 0.8322], ["Ga", 0.1933, 0.4973, 0.8114], ["Hf", 0.5158, 0.9041, 0.644], ["O", 0.1234, 0.8154, 0.6161], ["O", 0.9915, 0.9726, 0.7042], ["O", 0.3268, 0.6296, 0.8097], ["Ga", 0.8878, 0.5448, 0.8407], ["O", 0.0205, 0.4551, 0.4875], ["O", 0.4084, 1.0, 0.4903], ["Hf", 0.1285, 0.9784, 0.8311], ["O", 0.9112, 0.9742, 0.4784], ["Ga", 0.3486, 0.4347, 0.9078], ["Hf", 0.3381, 0.2538, 0.8392], ["Hf", 0.9097, 0.2823, 0.698], ["Hf", 0.5756, 0.3761, 0.5871], ["O", 0.4929, 0.5439, 0.5682], ["Hf", 0.2165, 0.7414, 0.6647], ["O", 0.2916, 0.274, 0.9062], ["O", 0.8671, 0.4079, 0.6531], ["O", 0.8691, 0.8872, 0.9891], ["O", 0.6684, 0.323, 0.7957], ["O", 0.6136, 0.4985, 0.6332], ["Hf", 0.9052, 0.8241, 0.6974], ["O", 0.567, 0.2375, 0.6416], ["O", 0.5377, 0.2221, 0.9509], ["O", 0.1143, 0.6588, 0.4569], ["O", 0.3255, 0.7166, 0.7211], ["O", 0.8533, 0.9674, 0.8922], ["O", 0.2863, 0.4261, 0.8514], ["Hf", 0.7518, 0.7396, 0.7678], ["O", 0.2516, 0.1041, 0.8479], ["O", 0.1904, 0.6176, 0.5522], ["Ga", 0.2354, 0.0762, 0.5043], ["O", 0.6819, 0.9953, 0.6409], ["O", 0.7512, 0.7802, 0.4819], ["Hf", 0.7243, 0.5069, 0.6802], ["O", 0.4296, 0.427, 0.463], ["O", 0.5303, 0.7206, 0.9512], ["O", 0.732, 0.2762, 0.5785], ["O", 0.9892, 0.8038, 0.5402], ["O", 0.7175, 0.344, 0.7088], ["O", 0.6978, 0.0227, 0.9641], ["O", 0.8376, 0.583, 0.7877], ["O", 0.0906, 0.8857, 0.8785], ["O", 0.2121, 0.1173, 0.5597], ["Hf", 0.8714, 0.0293, 0.6185], ["O", 0.2954, 0.6145, 0.6376], ["O", 0.7046, 0.5354, 0.9569], ["Hf", 0.1265, 0.2356, 0.6091], ["O", 0.0512, 0.692, 0.6906], ["O", 0.9707, 0.5518, 0.5729], ["Hf", 0.1734, 0.778, 0.5217], ["O", 0.5304, 0.2704, 0.5353], ["O", 0.3771, 0.2985, 0.704], ["O", 0.8713, 0.382, 0.9832], ["O", 0.1445, 0.942, 0.4906], ["O", 0.8901, 0.8566, 0.6343], ["Hf", 0.2047, 0.2498, 0.7222], ["Ga", 0.4892, 0.6736, 0.7171], ["O", 0.7129, 0.4951, 0.5598], ["O", 0.9375, 0.7702, 0.7581], ["O", 0.7408, 0.511, 0.867], ["O", 0.055, 0.2382, 0.9552], ["Hf", 0.323, 0.5169, 0.5872], ["O", 0.5623, 0.7093, 0.7687], ["O", 0.9919, 0.3164, 0.5704], ["Hf", 0.2281, 0.9777, 0.6061], ["Hf", 0.6246, 0.3806, 0.8539], ["Hf", 0.5441, 0.3633, 0.752], ["O", 0.5574, 0.5178, 0.7173], ["O", 0.3053, 0.2175, 0.4811], ["O", 0.7425, 0.8274, 0.8187]]}, "definitions": "The barrier for holes is the channel's valence edge less the insulator's, and that for electrons is the insulator's conduction edge less the channel's. By our own rule, the glass's valence edge passes over one filled level for every 20 anions, which in oxides usually puts it 0.2 to 0.7 eV under the highest, and with nitrogen can put it further. Its conduction edge passes over up to as many empty levels that are spread over fewer than ten atoms.", "run_times": ["r²SCAN and HSE06 on the channel's crystal in our DFT code (8 atoms): 227 s on 16 vCPUs (AMD EPYC).", "melt, quench and vibrations of the glass with PET-MAD, 6 runs (114 atoms): 1,248 to 3,515 s each on 4 vCPUs (AMD EPYC, Intel Xeon).", "r²SCAN relaxation of the glass in our DFT code, 6 runs (114 atoms): 141 to 385 s each on 16 vCPUs (AMD EPYC).", "levels of the glass in our DFT code, once with HSE06 and twice with dielectric-dependent PBE0, 6 runs (114 atoms): 635 to 1,113 s each on 16 vCPUs (AMD EPYC, Intel Xeon).", "melt and quench of the insulator on the channel with PET-MAD, 10 runs (235 atoms): 595 to 1,484 s each on 16 vCPUs (AMD EPYC, Intel Xeon).", "r²SCAN relaxation of the stack in our DFT code, 10 runs (235 atoms): 213 to 1,477 s each on 16 vCPUs (AMD EPYC, Intel Xeon)."]}